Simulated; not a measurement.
{"formula": "ZnFe2O4", "space_group": "Fd-3m", "property": "band gap", "method": {"name": "HSE06, without phonons or spin–orbit coupling", "program": "dft", "known_error": "In our tests on 44 magnetic insulators of 3d metals, HSE06 missed the measured gap, mostly an edge of absorption, by 0.7 eV on average, and was usually too wide."}, "notes": ["Whether the gap is direct is judged in the zone of the magnetic cell, which is twice as large as the crystal's primitive cell and folds its bands.", "Excitations within a partly filled d shell can absorb light far below this gap.", "The remaining notes are on the crystal's structure and ground state.", "r²SCAN+U can choose the wrong magnetic order, or give one to a crystal that really has none."], "structure": {"origin_choice": 2, "cell": {"a": 8.449}, "sites": [["Zn", "8a", 0.125, 0.125, 0.125], ["Fe", "16d", 0.5, 0.5, 0.5], ["O", "32e", 0.26, 0.26, 0.26]], "relaxed_in": "r²SCAN+U (U = 2.5 eV on Fe)", "starting_structure": "a measured one from the Crystallography Open Database"}, "values": {"band_gap_eV": 2.84, "gap_type": "indirect, but nearly direct", "least_direct_gap_eV": 2.86, "sizes_of_the_largest_moments_within_atomic_spheres_μB": {"Fe": 4.06, "O": 0.29}}, "measured": ["The measured optical gap is 1.9 eV, taking the transition as indirect, at an unstated temperature, from a Tauc plot of absorption, on a nanostructured film, taken here to be of the form with space group Fd-3m (Guijarro et al., Sustainable Energy & Fuels, 2017).", "A measured optical gap includes the effect of vibrations, which usually narrow it, by as much as 1 eV in the widest gaps. The exciton's binding lowers it too, and only some calculations include that. It can lie above a calculated one where the gap is indirect or forbidden, or where it is read from a Tauc plot, which depends on the kind of transition that is assumed.", "Measured: band gap 1.96 eV.", "Measured: band gap 1.9 eV (approximate value).", "Measured: optical gap 1.9 eV (spinel, bulk).", "Measured: ordered moment 4 μB (spinel, for Fe, extrapolated to 0 K).", "Measured: ordered moment 3 μB (single crystal, for Fe, 6 K, single-crystal neutron diffraction).", "Measured: smallest direct gap 2.3 eV (spinel, optical)."], "ground_state": {"method": "r²SCAN+U", "program": "dft", "energy_above_hull_meV_per_atom": 0, "band_gap_eV": 1.89, "magnetic_order": "antiferromagnetic"}, "run_times": {"this_property": ["HSE06 single point with band energies (28 atoms, 32 k-points, bands at 2 k-points, spin-polarised): 9.6 min on 16 vCPUs (Intel Xeon)."]}}